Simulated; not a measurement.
{"formula": "ScZr2Zn", "space_group": "P4mm", "property": "Bader charges", "method": {"name": "r²SCAN, with Bader's analysis of an all-electron density by linearised augmented plane waves (LAPW), on the structure that was relaxed by PAW", "program": "The DFT code, after a first analysis in the DFT code", "known_error": "LAPW is used since a first analysis by PAW showed a very flat density between the atoms. There a small change of the density can create, remove or multiply the electrons outside the atoms, and the DFT code warns that even a small error or strain can change an atom's charge by over 1 e. We give no figure for LAPW's own error, and these values are for one functional, one volume and one k-mesh, and for its default basis. A larger basis can still change or remove a faint maximum."}, "notes": ["Sites are numbered by element in the order of the structure's list, and are given only where an element's atoms differ by 0.05 e or more.", "A Bader charge is not an oxidation state: in a salt it's usually smaller, and in an alloy it also counts how the atoms share the space.", "Our own script averages the atoms' charges, and gives any maximum of the density on a bond between two like atoms of a non-metal or metalloid to those atoms.", "Electrons between the atoms, as in an electride, count as an atom's unless the density has a maximum there."], "caution": "The crystal's structure or ground state is in some doubt; see the notes after the results.", "values": {"mean_charges_e": {"Sc": 1.23, "Zr": 0.14, "Zn": -1.39}, "charges_of_unlike_sites_e": {"Zr1": 0.57, "Zr2": -0.29}, "mean_basin_volumes_Å3": {"Sc": 13.8, "Zr": 23.4, "Zn": 23.6}, "electrons_outside_the_atoms_per_formula_unit": 0.12}, "structure": {"cell": {"a": 3.247, "c": 8.047}, "sites": [["Sc", "1a", 0, 0, 0], ["Zr", "1a", 0, 0, 0.4399], ["Zr", "1b", 0.5, 0.5, 0.7112], ["Zn", "1b", 0.5, 0.5, 0.2151]], "relaxed_in": "r²SCAN", "starting_structure": "a calculated one from the Alexandria database"}, "ground_state": {"method": "r²SCAN", "program": "dft", "energy_above_hull_meV_per_atom": 44, "magnetic_order": "ferromagnetic", "kind_of_order_is_decided_in_this_method": false}, "notes_on_the_results": {"notes": ["The density has maxima away from the nuclei, whose 0.12 electrons per formula unit belong to no atom.", "Those maxima are faint: on the way to a nearby nucleus the density falls by at most 0.026%. The charges of a formula unit's atoms add up to the electrons outside the atoms, and so depend on them too.", "A run by PAW on the same build, with a cutoff of 700 eV, has 0.12 electrons per formula unit outside the atoms, and the same charges within 0.01 e.", "The LAPW run was spin-polarised, and its cell of 4 atoms ended with an absolute magnetisation of 0.64 μB, for the first analysis's 0.63. Its warning lost_moment compares with the moments that it began with.", "The remaining notes are on the crystal's structure and ground state.", "The magnetic order is undecided, since the lowest states are too close to rank with confidence. DFT often gives a metal weak moments that the real one lacks, so this one's may not be real."]}, "run_times": {"this_property": ["r²SCAN single point with Bader charges (4 atoms, 2,400 k-points, spin-polarised): 1.8 min on 4 vCPUs (AMD EPYC).", "r²SCAN all-electron LAPW single point with Bader charges (4 atoms, 2,400 k-points, spin-polarised): 23 min on 4 vCPUs (Intel Xeon).", "r²SCAN single point with Bader charges (4 atoms, 2,400 k-points, spin-polarised, 700 eV cutoff): 2.0 min on 4 vCPUs (Intel Xeon).", "Together these used 1.8 vCPU-hours."]}}